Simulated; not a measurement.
{"formula": "SrLa2Pd2", "space_group": "P4/mbm", "property": "optical response and colour of a metal", "method": {"name": "r²SCAN", "program": "dft", "known_error": "In our tests on 21 metals, its reflectance near 633 nm missed the measured one by 4 percentage points in the median, but by 19 to 28 in copper, TiN and AuAl₂, and in an earlier test by 38 in VN."}, "notes": ["The spectrum is that of independent particles, without local fields or spin–orbit coupling. The free electrons' damping isn't calculated, but taken as 0.1 eV. The transitions between bands are smeared by 0.1 eV, and their lifetimes, which would smooth peaks and dips, are left out.", "A reflectance is a flat surface's at normal incidence, and the colour is that of its mirror reflection in daylight. They and ε are means over polarisations. The film is free-standing and has that mean ε, and the sunlight is AM1.5G. The sphere is far smaller than the wavelength, and a value for a range is a mean over photon energy. The dip is the lowest clear local minimum from 390 to 750 nm, and its place is only rough.", "r²SCAN misplaces the f levels of La, so the transitions from or to them are unreliable.", "The lowest plasmon is taken as the first energy at which ε₁ rises through zero with an ε₂ under 2, or under 5 if that zero is sharp. The strongest peak of energy loss can lie far higher. Over 8 eV ε₁ often grazes zero, so the plasmon can be many eV wide, and another zero could have counted. Its energy hasn't been tested against measurement."], "structure": {"cell": {"a": 8.212, "c": 4.206}, "sites": [["Sr", "2a", 0, 0, 0], ["La", "4h", 0.1572, 0.6572, 0.5], ["Pd", "4g", 0.3711, 0.8711, 0]], "relaxed_in": "r²SCAN", "starting_structure": "a calculated one from the Alexandria database"}, "values": {"unscreened_plasma_energy_of_free_electrons_eV": 2.77, "least_unscreened_plasma_energy_over_polarisations_eV": 2.69, "polarisation_of_plasmon_and_onset": "none, as they are those of the mean ε", "lowest_plasmon_eV": 10.09, "interband_onset_eV": null, "reflectance_percent": {"450 nm": 45, "550 nm": 54, "633 nm": 52, "650 nm": 52}, "permittivity_at_633_nm": {"ε1": -1.5, "ε2": 16}, "dip_in_reflectance": {"wavelength_nm": 410, "reflectance_percent": 38}, "interband_ε2": {"0.5 eV": 71, "0.75 eV": 44, "1 eV": 34, "1.25 eV": 25, "1.5 eV": 19, "2 eV": 16, "3 eV": 8.5, "5 eV": 5.5}, "plasmonic_quality_−ε1/ε2_at_633_nm": 0.09, "colour_CIELAB": {"L*": 78, "a*": -3, "b*": 8, "C*": 9}, "sunlight_absorbed_by_an_opaque_piece_percent": 43, "daylight_through_a_10_nm_film_percent": 31, "width_of_hyperbolic_range_eV": 0.0, "absorption_of_a_small_sphere_in_water_um2_per_um3": {"400 to 700 nm": 23, "700 to 1350 nm": 6.6}, "mean_interband_ε2_from_800_to_2500_nm": 35}, "ground_state": {"method": "r²SCAN", "program": "dft", "energy_above_hull_meV_per_atom": 84, "magnetic_order": "none"}, "notes_on_the_results": {"notes": ["The free electrons' plasma energy is 2.77 eV (2.8 across c and 2.7 along c). The mean ε₁ first rises through zero at 2.89 eV, but with an ε₂ of 8.0 that is too damped to count as a plasmon. The lowest zero that is sharp, or has little loss, is the plasmon at 10.09 eV.", "Up to 8 eV, the mean ε₂ of the transitions between bands has a local peak of 10 at 3.4 eV. It is already over 1 at 0.3 eV, the lowest energy that is looked at, so no onset is given. A clear window, in which it stays under 1 just above the plasmon, is looked for only where the plasmon lies under 5 eV.", "Between 0.5 and 5 eV, a small sphere of it in water absorbs with its most prominent peak at 2.78 eV, where its cross-section for each volume is 36 μm² per μm³ and ε is −2.5 + 7.5i for the polarisation that absorbs most. By 5 eV that cross-section has risen further, to 97. The sphere's plasmon needs ε₁ near −3.5 and a small ε₂.", "From 2.74 eV to 2.95 eV, ε₁ is negative for one polarisation and positive for another, and that is the widest of several such stretches. But to count as hyperbolic it has to be larger in size than ε₂ in both, and no such range is 0.05 eV wide. Within that stretch it comes nearest at 2.86 eV, where ε is −1.2 + 7.3i across c and 1.5 + 9.1i along c."]}, "run_times": {"this_property": ["r²SCAN single point with independent-particle optics (10 atoms, 216 k-points, 226 bands, k·p interpolation between the k-points): 2.0 min on 4 vCPUs (AMD EPYC)."]}}